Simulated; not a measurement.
{"formula": "Mg3Zr", "space_group": "Pm-3m", "property": "optical response and colour of a metal", "method": {"name": "r²SCAN", "program": "dft", "known_error": "In our tests on 21 metals, its reflectance near 633 nm missed the measured one by 4 percentage points in the median, but by 19 to 28 in copper, TiN and AuAl₂, and in an earlier test by 38 in VN."}, "notes": ["The spectrum is that of independent particles, without local fields or spin–orbit coupling. The free electrons' damping isn't calculated, but taken as 0.1 eV. The transitions between bands are smeared by 0.1 eV, and their lifetimes, which would smooth peaks and dips, are left out.", "A reflectance is a flat surface's at normal incidence, and the colour is that of its mirror reflection in daylight. They and ε are means over polarisations. The film is free-standing and has that mean ε, and the sunlight is AM1.5G. The sphere is far smaller than the wavelength, and a value for a range is a mean over photon energy. The dip is the lowest clear local minimum from 390 to 750 nm, and its place is only rough.", "These are the figures of the magnetic order that is given, and can change much with that order. The plasma energy and colour can be far off if the moments are false.", "The lowest plasmon is taken as the first energy at which ε₁ rises through zero with an ε₂ under 2, or under 5 if that zero is sharp. The strongest peak of energy loss can lie far higher. Over 8 eV ε₁ often grazes zero, so the plasmon can be many eV wide, and another zero could have counted. Its energy hasn't been tested against measurement.", "The remaining notes are on the crystal's structure and ground state.", "r²SCAN can give a metal moments that are too large, or that the real one lacks, and can choose the wrong order."], "caution": "The crystal's structure or ground state is in some doubt; see the notes after the results.", "structure": {"cell": {"a": 4.456}, "sites": [["Mg", "3c", 0, 0.5, 0.5], ["Zr", "1a", 0, 0, 0]], "relaxed_in": "r²SCAN", "starting_structure": "a calculated one from the Materials Project"}, "values": {"unscreened_plasma_energy_of_free_electrons_eV": 3.33, "lowest_plasmon_eV": 12.56, "interband_onset_eV": null, "reflectance_percent": {"450 nm": 43, "550 nm": 42, "633 nm": 48, "650 nm": 47}, "permittivity_at_633_nm": {"ε1": 0.07, "ε2": 14}, "dip_in_reflectance": {"wavelength_nm": 560, "reflectance_percent": 42}, "interband_ε2": {"0.5 eV": 43, "0.75 eV": 18, "1 eV": 35, "1.25 eV": 27, "1.5 eV": 19, "2 eV": 13, "3 eV": 17, "5 eV": 3.9}, "colour_CIELAB": {"L*": 72, "a*": 4, "b*": -1, "C*": 4}, "sunlight_absorbed_by_an_opaque_piece_percent": 47, "daylight_through_a_10_nm_film_percent": 35, "absorption_of_a_small_sphere_in_water_um2_per_um3": {"400 to 700 nm": 16, "700 to 1350 nm": 6.8}, "mean_interband_ε2_from_800_to_2500_nm": 27}, "ground_state": {"method": "r²SCAN", "program": "dft", "energy_above_hull_meV_per_atom": 37, "magnetic_order": "antiferromagnetic"}, "notes_on_the_results": {"notes": ["The mean ε₁ first rises through zero at 0.77 eV, but with an ε₂ of 20 that is too damped to count as a plasmon. The lowest zero that is sharp, or has little loss, is the plasmon at 12.56 eV.", "Up to 8 eV, the mean ε₂ of the transitions between bands has local peaks of 34 at 1.0 eV, 17 at 3.0 eV and 8.4 at 5.7 eV. It is already over 1 at 0.3 eV, the lowest energy that is looked at, so no onset is given. A clear window, in which it stays under 1 just above the plasmon, is looked for only where the plasmon lies under 5 eV.", "Between 0.5 and 5 eV, a small sphere of it in water absorbs with its most prominent peak at 4.86 eV, where its cross-section for each volume is 124 μm² per μm³ and ε is −2.7 + 4.1i. The sphere's plasmon needs ε₁ near −3.5 and a small ε₂.", "The remaining notes are on the crystal's structure and ground state.", "Another structure of this formula, one from Alexandria in space group P4/nmm, lies 24 meV per atom below the crystal."]}, "run_times": {"this_property": ["r²SCAN single point with independent-particle optics (8 atoms, 8×8×8 k-mesh, 104 bands, k·p interpolation between the k-points, spin-polarised): 87 s on 4 vCPUs (Intel Xeon)."]}}